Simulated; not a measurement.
{"formula": "Y5PdAl4", "space_group": "P4/mmm", "property": "pair of antisites", "of": {"defect": "Al and Pd on each other's sites", "charge": 0}, "method": {"name": "r²SCAN supercell, relaxed in a fixed cell", "program": "dft", "known_error": "It wasn't checked against measurement; in our tests larger cells changed it by up to 0.52 eV, and may change it by more where the two atoms aren't neighbours or leave their sites."}, "notes": ["Two nearby atoms of unlike elements, from among Al, Pd and Y, were exchanged in a supercell of 80 atoms that repeats every 10.1 Å, and all atoms were relaxed in the fixed cell.", "An element's sites are numbered in the order in which the structure lists them."], "structure": {"cell": {"a": 3.578, "c": 17.968}, "sites": [["Y", "1a", 0, 0, 0], ["Y", "2g", 0, 0, 0.2025], ["Y", "2g", 0, 0, 0.4059], ["Pd", "1d", 0.5, 0.5, 0.5], ["Al", "2h", 0.5, 0.5, 0.101], ["Al", "2h", 0.5, 0.5, 0.3035]], "relaxed_in": "r²SCAN", "starting_structure": "a calculated one from the Alexandria database"}, "values": {"energy_to_exchange_two_nearby_atoms_eV": 0.31}, "ground_state": {"method": "r²SCAN", "program": "dft", "energy_above_hull_meV_per_atom": 41, "magnetic_order": "none"}, "notes_on_the_results": {"notes": ["The cheapest pair is Al1–Pd (7.17 Å), whose exchange takes 0.31 eV.", "The mean distance to the atoms that were nearest to each site goes from 3.12 to 3.11 Å with Pd on Al1's site (8 Y, which end at 2.83 to 3.39 Å) and from 3.04 to 3.11 Å with Al on Pd's site (8 Y). Those atoms are each site's nearest before the swap, and needn't be so afterwards. The only distance that shortens by 0.4 Å or more, to under 3.6 Å, is Al–Pd, from 3.63 to 2.90 Å.", "A learned potential (PET-OMat) gave DFT its first guesses, and found no other low minimum by pushing the atoms around this pair, leaving aside any in which it goes back. Also relaxed: Al2–Pd (3.53 Å), 0.11 eV higher. Further pairs were relaxed only with that potential, which puts Al2–Y3 (3.13 Å), Al1–Y2 (3.12 Å), Al1–Y3 (6.03 Å) and 5 more higher, though it can misrank them."]}, "run_times": {"this_property": ["The learned potential PET-OMat, relaxations of a supercell with an antisite pair (80 atoms, 10 defect positions): 45 s on 16 vCPUs (Intel Xeon).", "r²SCAN relaxation in a fixed cell, 3 runs (80 atoms, 8 k-points): from 23 s (4 steps) to 50 s (5 steps) on 16 vCPUs (Intel Xeon), summing to 2.0 min.", "r²SCAN single point, 7 runs (80 atoms): from 50 s (8 k-points, spin-polarised) to 3.6 min (96 k-points) on 16 vCPUs, summing to 14 min.", "r²SCAN single point, 2 runs (10 atoms): 10 s (64 k-points) and 32 s (768 k-points) on 4 vCPUs (Intel Xeon).", "Together these used 4.5 vCPU-hours.", "Its runs, timed or not, include those on the perfect crystal."]}}